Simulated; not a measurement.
{"molecule": "MoCpMe(CO)3", "what": "The cross section and rate for the ionisation of tricarbonyl(cyclopentadienyl)(methyl)molybdenum by electrons, with its polarisability, in the gas", "formula": "C9H8MoO3", "ligands": {"Cp": "cyclopentadienyl", "Me": "methyl", "CO": "carbonyl"}, "about": "Each species is calculated as one molecule in vacuum, in its lowest form found. Molecules are chosen to fill series, and some have never been made.", "series": ["The ions of MoCp(CO)3X, in the gas", "The ions of MoCpMe(CO)ₙ, in the gas"], "method": {"structure": "The lowest form found of the neutral, a singlet, from starts that the learned potential OrbMol-v2 proposed. It was relaxed in ωB97X-D3(BJ), in PySCF.", "cross_section": "The binary-encounter-Bethe (BEB) model of Kim and Rudd (Phys. Rev. A 50, 3954), a formula with no fitted constant, on the binding and kinetic energies of Hartree–Fock orbitals from PySCF 2.15.1. Those are in def2-TZVP. The level with the largest share (99%) of the orbital that ωB97X-D3(BJ)'s ion lacks is moved to ωB97M-V's vertical ionisation energy, as is any that lies above that, and the others keep Hartree–Fock's energies, which are often too deep. The rates depend strongly on those levels, so they're rougher than the peak. It's the total over all the ions that a collision gives, but leaves out excitation followed by autoionisation. Orbitals of like energies are listed together. Atoms beyond Ne have that basis uncontracted, and SBKJC core potentials, after Huo and Kim (Chem. Phys. Lett. 319, 576). Ionisation from those cores is left out.", "on_G₀W₀'s_levels": "The same sum, on ωB97X-D3(BJ)'s orbitals in that basis, with their binding energies from PySCF's G₀W₀ (density-fitted, by analytic continuation), and with no level moved. Each estimates a band of the photoelectron spectrum, without spin–orbit coupling, though beyond about 20 eV a real band often breaks up into satellites. Levels that DFT puts deeper than 40 eV only keep DFT's energies, and are marked so. A level's make-up is Löwdin's, in the free atoms' orbitals.", "dipole_and_polarisability": "ωB97M-V without its VV10 term, in PySCF, with all electrons in x2c-TZVPPall and diffuse functions. The polarisability is the electronic part alone, from the dipole in small static fields."}, "checks_against_measurements": ["On 1 measured peak cross section of a transition metal's compound, BEB on Hartree–Fock's levels is off by 0.30 Å² (2.0%), but that is too few to judge. BEB on G₀W₀'s levels is off by 9.7%.", "The rates, and the cross sections away from the peak, aren't checked.", "On 23 measured first photoelectron bands of transition metals' compounds (mostly closed shells), G₀W₀ is off by a mean of 0.25 eV (2.6%) and at most 0.7 eV, which passes the limit of 5% that was set beforehand. Their deeper levels aren't checked.", "On 16 measured polarisabilities (of hydrides, halides, three metallocenes and OsO4), ωB97M-V is off by a mean of 0.31 Å³ (3.6%), which passes the limit of 6% that was set beforehand, as do its trends. It had no case like this one, so this counts as unchecked."], "vertical_ionisation_energy_eV": {"ωB97M-V": 7.65, "PBE0-D3(BJ)": 7.75, "r²SCAN-D4": 7.79, "B2GP-PLYP-D3(BJ)": 7.84}, "Hartree–Fock_orbitals_[binding_eV,kinetic_eV,electrons]": [[8.6, 45.6, 2, "moved to the ionisation energy"], [8.9, 46.1, 2], [9.8, 31.3, 2], [10.1, 31.0, 2], [10.6, 34.6, 2], [14.2, 30.7, 4], [14.9, 30.8, 2], [15.2, 36.1, 4], [15.8, 36.0, 4], [16.3, 50.8, 2], [16.8, 53.5, 4], [17.2, 49.3, 8], [17.8, 48.9, 2], [18.4, 48.4, 2], [20.1, 26.2, 2], [20.9, 37.2, 4], [21.5, 67.9, 4], [22.0, 63.0, 2], [24.6, 32.8, 2], [27.0, 41.4, 4], [32.7, 38.8, 2], [40.6, 77.2, 6], [50.5, 49.2, 6], [81.7, 32.7, 2], [307.4, 436.0, 18], [561.6, 794.4, 6]], "BEB_cross_section_Å²": {"8 eV": 0.0659, "10 eV": 0.654, "12 eV": 2.0, "15 eV": 4.0, "20 eV": 8.6, "30 eV": 16.6, "50 eV": 23.7, "70 eV": 25.7, "100 eV": 25.5, "200 eV": 20.9, "500 eV": 12.6, "1000 eV": 7.71}, "its_peak": {"eV": 81, "Å²": 25.9}, "BEB_rate_coefficient_for_Maxwellian_electrons_m³_per_s": {"kT = 2 eV": {"value": 1e-15, "with_the_methods'_highest_and_lowest_ionisation_energies": [9.4e-16, 1e-15]}, "kT = 3 eV": {"value": 6.3e-15, "with_the_methods'_highest_and_lowest_ionisation_energies": [6.1e-15, 6.3e-15]}, "kT = 5 eV": {"value": 3.5e-14, "with_the_methods'_highest_and_lowest_ionisation_energies": [3.4e-14, 3.5e-14]}, "kT = 10 eV": {"value": 1.7e-13, "with_the_methods'_highest_and_lowest_ionisation_energies": [1.7e-13, 1.7e-13]}}, "on_G₀W₀'s_levels": {"G₀W₀_levels_[binding_eV,kinetic_eV,electrons,make-up]": [[7.7, 47.8, 4, "62% Mo 4d"], [9.3, 34.2, 2, "75% C 2p"], [9.8, 33.5, 2, "83% C 2p"], [10.1, 36.7, 2, "61% C 2p, 30% Mo 4d"], [13.0, 33.1, 4, "51% C 2p, 30% H 1s"], [13.7, 36.5, 6, "76% C 2p"], [14.2, 41.1, 4, "54% C 2p"], [14.4, 44.5, 2, "44% C 2p, 23% O 2p"], [14.7, 51.9, 2, "48% O 2p, 30% C 2p"], [15.1, 51.9, 6, "59% O 2p, 32% C 2p"], [15.3, 48.1, 4, "47% O 2p, 36% C 2p"], [15.7, 49.7, 4, "48% O 2p, 34% C 2p"], [18.1, 58.7, 2, "40% O 2p"], [18.2, 35.7, 2, "44% C 2p, 23% H 1s"], [18.3, 67.4, 2, "48% O 2p, 21% C 2s"], [18.6, 38.2, 4, "46% C 2p, 25% C 2s"], [18.6, 60.1, 2, "35% O 2p, 28% C 2s"], [21.4, 33.6, 2, "50% C 2s, 39% H 1s"], [23.2, 42.2, 4, "55% C 2s, 29% C 2p"], [27.5, 39.4, 2, "62% C 2s, 24% C 2p"], [34.0, 78.4, 6, "57% O 2s"], [45.0, 49.3, 6, "96% Mo 4p", "DFT's"], [72.0, 33.0, 2, "93% Mo 4s", "DFT's"], [281.2, 435.4, 18, "99% C 1s", "DFT's"], [524.8, 793.7, 6, "100% O 1s", "DFT's"]], "BEB_cross_section_Å²": {"8 eV": 0.0923, "10 eV": 0.978, "12 eV": 2.5, "15 eV": 5.1, "20 eV": 11.3, "30 eV": 20.5, "50 eV": 28.2, "70 eV": 30.1, "100 eV": 29.6, "200 eV": 24.0, "500 eV": 14.3, "1000 eV": 8.73}, "its_peak": {"eV": 78, "Å²": 30.2}, "BEB_rate_coefficient_for_Maxwellian_electrons_m³_per_s": {"kT = 2 eV": 1.3e-15, "kT = 3 eV": 8.2e-15, "kT = 5 eV": 4.5e-14, "kT = 10 eV": 2.1e-13}, "agreement": "Its first level, at 7.67 eV, is within 1% of ωB97M-V's vertical ionisation energy. Its peak is 17% above that on Hartree–Fock's levels, and its rate at kT = 3 eV is 30% above theirs."}, "in_ωB97M-V": {"dipole_moment_D": 3.56, "mean_polarisability_Å³": 22.3}, "atoms_in_ωB97X-D3(BJ)_Å": "Mo 0.000 0.000 0.000; C 0.822 1.602 1.434; C -0.542 1.349 1.784; C -1.360 1.772 0.696; C -0.505 2.288 -0.315; C 0.841 2.180 0.130; H 1.692 1.420 2.064; H -0.897 0.940 2.729; H -2.448 1.727 0.652; H -0.825 2.679 -1.279; H 1.725 2.501 -0.420; C -0.573 0.002 -2.213; H -0.522 -0.976 -2.710; H 0.095 0.690 -2.753; H -1.604 0.375 -2.310; C -1.483 -1.300 -0.236; O -2.371 -2.010 -0.386; C 1.540 -0.732 -1.019; O 2.436 -1.101 -1.631; C 0.591 -1.438 1.242; O 0.934 -2.264 1.963", "run_times": ["ωB97X-D3(BJ) relaxations of a neutral species, with its vibrations, and its single points in four functionals and with spin–orbit coupling, and its ions at that structure, its Hartree–Fock orbitals and its dipole in small fields, in PySCF (21 atoms): 1,897 s on 16 vCPUs (AMD EPYC).", "ωB97X-D3(BJ) single points of a neutral and its cation, with the neutral's Hartree–Fock orbitals and G0W0 levels, in PySCF (21 atoms): 394 s on 16 vCPUs (Intel Xeon)."]}